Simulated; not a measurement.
{"formula": "Rb2NbI2Cl4", "space_group": "Fmmm", "property": "magnetic ordering temperature, exchange couplings and magnons", "method": {"name": "r²SCAN+rVV10 fit to collinear orders' energies, with a classical Monte Carlo", "program": "The DFT code and UppASD 6.0.2", "known_error": "On insulators in our tests, it came within a quarter of the measured ordering temperature for 8 of 17, and was mostly too high."}, "notes": ["The couplings are from the energies of collinear orders, with the relaxed crystal held. 12 runs were made, in cells of up to 36 atoms. The k-meshes have 16 to 32 points.", "The magnons are from linear spin-wave theory without anisotropy.", "The Curie–Weiss temperature is much rougher than an ordering temperature, and can have the wrong sign where couplings compete.", "A coupling's neighbours are the number of such pairs that an atom of its first site has, on average.", "With the same couplings, quantum spins S would have mean-field and Curie–Weiss temperatures (S + 1)/S times as large as these classical ones.", "The values leave out spin–orbit coupling.", "The remaining notes are on the crystal's structure and ground state.", "Without a U, the gap in r²SCAN+rVV10 of a compound with moments on an open d shell can be several times too narrow.", "r²SCAN+rVV10 can choose the wrong magnetic order, or give one to a crystal that really has none."], "structure": {"cell": {"a": 10.074, "b": 10.865, "c": 10.748}, "sites": [["Rb", "8f", 0.25, 0.25, 0.25], ["Nb", "4a", 0, 0, 0], ["I", "8i", 0, 0, 0.2632], ["Cl", "8g", 0.2354, 0, 0], ["Cl", "8h", 0, 0.2255, 0]], "relaxed_in": "r²SCAN+rVV10", "starting_structure": "a calculated one, made by putting other elements into a structure from the Materials Project or the Crystallography Open Database and relaxing it with the learned potential PET-OMat"}, "values": {"neel_temperature_K": null, "mean_field_temperature_K": 23, "curie_weiss_temperature_K": -22, "model_keeps_the_order": true, "magnon_bandwidth_meV": 12, "fastest_magnon_speed_km_per_s": 9.7, "slowest_magnon_speed_km_per_s": 1.2, "mean_spins_with_what_they_induce_μB": {"Nb": 1.0}, "chief_couplings": [{"pair": "Nb–Nb", "distance_Å": 7.37, "neighbours": 4, "spins": "parallel", "J_meV": 0.02}, {"pair": "Nb–Nb", "distance_Å": 7.64, "neighbours": 4, "spins": "opposed", "J_meV": -1.47}]}, "ground_state": {"method": "r²SCAN+rVV10", "program": "dft", "energy_above_hull_meV_per_atom": 17, "magnetic_order": "antiferromagnetic"}, "notes_on_the_results": {"notes": ["They are fitted to E = −Σ J e·e over pairs of unit vectors, so a positive J favours parallel spins. There are 3 couplings, out to 7.6 Å, which take in those of longer bonds. Of the couplings, 1 is too small to tell from none, and taken as none. The fit misses the energies by 0.04 meV per spin, where those energies span 6.0 meV per spin.", "All of one atom's couplings add up to: Nb +5.98 meV. In such a sum each counts as positive where it favours this order. In the model, parallel spins lie 5.9 meV per spin above this order, with the structure held.", "In the model this order is stable against every small turn, so no spiral, canting or other order lies lower.", "In a classical Monte Carlo (UppASD) it orders at 13 K, against 23 K in mean field. In one direction the order has next to no stiffness, so the Monte Carlo's figure depends much on the shape of the sample that was simulated, and isn't given as a value."]}, "run_times": {"this_property": ["r²SCAN+rVV10 single point, 12 runs (spin-polarised): from 11 s (18 atoms, 32 k-points) to 42 s (36 atoms, 16 k-points) on 16 vCPUs, summing to 4.2 min.", "UppASD, classical Heisenberg Monte Carlo temperature scan with the model's ground state and spin waves (2 spins and 8 couplings per cell, supercells of some thousands of spins): 31 s on 16 vCPUs (AMD EPYC).", "Together these used 76 vCPU-minutes."]}}